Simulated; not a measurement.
{"formula": "Pb2SnCl6", "space_group": "P4_2/mnm", "property": "refractive index and optical absorption", "method": {"name": "r²SCAN with spin–orbit coupling, by independent particles, with the shift that would give HSE06's gap without the coupling, and without excitons, local fields or phonons", "program": "dft", "known_error": "In our tests it missed 15 measured gaps of compounds of Tl, Pb or Bi by 0.4 eV on average, mostly too low, and eight refractive indices were 4% too high."}, "notes": ["Each transition is smeared by 0.1 eV, which limits how well an onset is placed.", "In our tests on five halides of Tl or Pb, HSE06's gap with the coupling was 0.4 to 1.0 eV narrower than the measured one.", "The remaining notes are on the crystal's structure and ground state.", "Without spin–orbit coupling, the gap in r²SCAN+rVV10 of a halide of Tl or Pb is typically about 10% too narrow.", "With spin–orbit coupling a gap in r²SCAN+rVV10 is usually too narrow, so it needn't be nearer the real one than the gap without."], "values": {"refractive_index_at_long_wavelengths": 2.08, "electronic_permittivity": 4.33, "refractive_index_at_589_nm": 2.21, "refractive_index_at_589_nm_by_polarisation": {"across c": 2.22, "along c": 2.18}, "birefringence_at_long_wavelengths": 0.002, "birefringence_at_589_nm": 0.039, "abbe_number": null, "onset_of_direct_absorption_at_1_per_μm_eV": 2.92, "onset_above_band_gap_eV": 0.21, "onset_of_direct_absorption_at_10_per_μm_eV": 3.2, "direct_absorption_at_589_nm_per_μm": 0, "efficiency_of_an_ideal_solar_cell_0.5_μm_thick_by_direct_absorption_percent": 5.5}, "structure": {"cell": {"a": 6.676, "c": 13.097}, "sites": [["Pb", "4e", 0, 0, 0.3337], ["Sn", "2a", 0, 0, 0], ["Cl", "4f", 0.2981, 0.2981, 0], ["Cl", "8j", 0.3033, 0.3033, 0.3359]], "relaxed_in": "r²SCAN+rVV10", "starting_structure": "a calculated one from the Alexandria database"}, "ground_state": {"method": "r²SCAN+rVV10", "program": "dft", "energy_above_hull_meV_per_atom": 84, "magnetic_order": "none"}, "notes_on_the_results": {"notes": ["Every transition is moved up by 0.48 eV, which without the coupling would make the least direct gap 3.27 eV, as in HSE06. The coupling narrows r²SCAN's least direct gap by 0.57 eV, to 2.23 eV, which the shift makes 2.70 eV. It narrows r²SCAN's band gap by 0.57 eV, and the same change turns the 3.27 eV in HSE06 into 2.70 eV.", "Some polarisation reaches 1 per μm at 2.89 eV, and at 3.10 eV all of them do, a spread of 0.21 eV. By axis, it is first reached at 2.89 eV across c and 3.10 eV along c.", "Up to 10 eV, the mean ε₂, smoothed by 0.1 eV, has peaks of 2.1 at 3.4 eV, 6.2 at 5.8 eV and 5.2 at 6.6 eV.", "The mean index rises by 0.1255 from 656 to 486 nm, for an Abbe number of 9.6, which doesn't count, since the crystal absorbs at or near those wavelengths.", "Sunlight (AM1.5G) offers 4.0 mA/cm² above the band gap of 2.70 eV, of which a film 500 nm thick on a mirror, with no reflection at its front, absorbs 2.5. With only the radiative loss of a perfect absorber with that gap, a film's efficiency would be 5.5%.", "Without the coupling, by the same functional and shift, absorption would reach 1 per μm at 3.48 eV, which is 0.21 eV above its band gap of 3.27 eV; the spread between polarisations would be 0.34 eV; the index at 589 nm would be 2.13; the Abbe number would be 14.1; a film's efficiency would be 1.4%."]}, "run_times": {"this_property": ["r²SCAN single point, 2 runs (18 atoms): 9 s (16 k-points) and 19 s (64 k-points) on 4 vCPUs (Intel Xeon).", "r²SCAN single point with band energies (18 atoms, 16 k-points, bands at 30 k-points): 8 s on 16 vCPUs (Intel Xeon).", "r²SCAN single point with band energies (18 atoms, 16 k-points, bands at 7 k-points): 16 s on 4 vCPUs (Intel Xeon).", "HSE06 single point with band energies (18 atoms, 18 k-points, bands at 4 k-points): 27 s on 16 vCPUs (Intel Xeon).", "r²SCAN+SOC single point with band energies (18 atoms, 16 k-points, with a search for the band edges over many further k-points): 39 s on 16 vCPUs (Intel Xeon).", "r²SCAN+SOC single point with independent-particle optics (18 atoms, 75 k-points, 2,025-point k-mesh for the optics, 370 bands): 27 min on 16 vCPUs (Intel Xeon).", "r²SCAN single point with independent-particle optics (18 atoms, 75 k-points, 2,025-point k-mesh for the optics, 185 bands): 1.8 min on 16 vCPUs (Intel Xeon).", "r²SCAN single point with independent-particle optics (18 atoms, 36 k-points, 18-point k-mesh for the optics, 185 bands, k·p interpolation between the k-points): 2.2 min on 4 vCPUs (Intel Xeon).", "Together these used 8.1 vCPU-hours."]}}